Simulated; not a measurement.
{"formula": "Sr2Mn2O5", "space_group": "Pbam", "property": "refractive index and optical absorption", "method": {"name": "r²SCAN+U by independent particles, moved to HSE06's gap, without excitons, local fields, phonons or spin–orbit coupling", "program": "dft", "known_error": "We have no test on magnets, and in our tests on 54 other crystals with direct gaps over 1.2 eV, it missed the refractive index measured below the gap by 3% on average."}, "notes": ["In a magnet one shift for all transitions is crude, and those within an ion's own shell, which colour many such crystals, are missing.", "The onsets share the error of HSE06's gap. In our tests on 44 magnetic insulators of 3d metals, HSE06 missed the measured gap, mostly an edge of absorption, by 0.7 eV on average, and was usually too wide.", "The remaining notes are on the crystal's structure and ground state.", "In our tests on oxides, the gap in r²SCAN with a U missed measured ones by 0.5 eV on average, and was about as often too wide as too narrow.", "r²SCAN+U can choose the wrong magnetic order, or give one to a crystal that really has none."], "values": {"refractive_index_at_long_wavelengths": 2.18, "electronic_permittivity": 4.77, "refractive_index_at_589_nm": 2.3, "refractive_index_at_589_nm_by_polarisation": {"along a": 2.34, "along b": 2.31, "along c": 2.27}, "birefringence_at_long_wavelengths": 0.031, "birefringence_at_589_nm": 0.07, "abbe_number": 12, "onset_of_direct_absorption_at_1_per_μm_eV": 3.17, "onset_above_band_gap_eV": 0.02, "onset_of_direct_absorption_at_10_per_μm_eV": 3.45, "direct_absorption_at_589_nm_per_μm": 0, "efficiency_of_an_ideal_solar_cell_0.5_μm_thick_by_direct_absorption_percent": 3.0}, "structure": {"cell": {"a": 5.518, "b": 10.771, "c": 3.816}, "sites": [["Sr", "4g", 0.2105, 0.1359, 0], ["Mn", "4h", 0.2369, 0.3793, 0.5], ["O", "2b", 0, 0, 0.5], ["O", "4g", 0.2111, 0.3961, 0], ["O", "4h", 0.0318, 0.7276, 0.5]], "relaxed_in": "r²SCAN+U (U = 1.7 eV on Mn)", "starting_structure": "a measured one from the Crystallography Open Database"}, "ground_state": {"method": "r²SCAN+U", "program": "dft", "energy_above_hull_meV_per_atom": 0, "magnetic_order": "antiferromagnetic"}, "notes_on_the_results": {"notes": ["Every transition is moved up by 1.19 eV, which makes the least direct gap 3.16 eV, as in HSE06. That is also its band gap, to within 0.02 eV.", "The transition across r²SCAN+U's least direct gap is weak: its Kane energy 2|p|²/m is 0.30 eV, as a mean over polarisations (0.00 along a, 0.90 along b and 0.00 along c). The first transition at that point whose mean Kane energy is 1 eV or more lies 2.77 eV higher.", "Some polarisation reaches 1 per μm at 3.16 eV, and at 3.55 eV all of them do, a spread of 0.39 eV. By axis, it is first reached at 3.19 eV along a, 3.16 eV along b and 3.55 eV along c.", "Up to 10 eV, the mean ε₂, smoothed, has peaks of 6.0 at 4.1 eV, 4.7 at 6.1 eV and 5.3 at 6.8 eV.", "Sunlight (AM1.5G) offers 1.2 mA/cm² above the band gap of 3.15 eV, of which a film 500 nm thick on a mirror, with no reflection at its front, absorbs 1.1. With only the radiative loss of a perfect absorber with that gap, a film's efficiency would be 3.0%."]}, "run_times": {"this_property": ["HSE06 single point with band energies (36 atoms, 16 k-points, bands at 2 k-points, spin-polarised): 8.1 min on 16 vCPUs (AMD EPYC).", "r²SCAN+U single point with independent-particle optics, 2 runs (36 atoms, 96 k-points, spin-polarised): 70 s (1 k-point for the optics, 130 empty bands) and 35 min (181 empty bands) on 16 vCPUs.", "Together these used 12 vCPU-hours."]}}